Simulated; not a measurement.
{"formula": "K2La2PaSe6", "space_group": "C2/m", "property": "magnetic ground state among collinear orders", "method": {"name": "r²SCAN+rVV10", "program": "dft", "known_error": "On compounds of Ce, Yb and the actinides in our tests, it told rightly whether a magnet has a net moment or is an antiferromagnet in 29 of 41, and gave moments to 30 of 43 that have no magnetic order. Its competing phases and elements may have used any of our builds. Put on one zero, their energies agreed within 0.13 meV per atom in nine of ten, but about one magnetic run in fifty ended in another state."}, "notes": ["The moments are spins alone, and a site's is that within a sphere whose radius is about 0.4 of its atom's shortest bond.", "The values with spin–orbit coupling rest on a further run, with no atom moved and the spins started along c. All the others leave it out.", "Few compounds of Pa have been made, so a missing competing phase is likelier than usual.", "A partly filled 5f shell has several states in r²SCAN, and a calculation can end in one that is up to 0.1 eV per atom above the lowest, with another gap and another ranking of the magnetic orders.", "The moments on protactinium are the spins alone, without the orbital moment, which opposes the spin and is usually as large or larger. The real moments on protactinium, and their order, may be quite different, or they may vanish.", "r²SCAN puts the filled 5f levels of protactinium too high and the empty ones too low, so the real gap may be much wider than r²SCAN's.", "With spin–orbit coupling a gap in r²SCAN+rVV10 is usually too narrow, so it needn't be nearer the real one than the gap without."], "caution": "Some of these results are doubtful; see the notes after them.", "values": {"magnetic_order": "ferromagnetic", "kind_of_order_is_decided_in_this_method": false, "net_moment_μB_per_formula_unit": 1.0, "magnetisation_T": 0.031, "site_moments_μB": {"Pa": 0.96}, "with_spin_orbit": {"sizes_of_spin_moments_μB": {"Pa": 0.87}, "net_spin_moment_μB_per_formula_unit": 0.93}, "without_it_on_the_same_k_points": {"sizes_of_spin_moments_μB": {"Pa": 0.96}, "net_spin_moment_μB_per_formula_unit": 1.0}, "list_of_orders": [{"order": "parallel spins", "energy_meV_per_magnetic_atom": 0}, {"order": "spins opposed in none of the Pa–Pa pairs at 7.51 Å and all at 8.00 Å", "energy_meV_per_magnetic_atom": 0.0}, {"order": "spins opposed in half of the Pa–Pa pairs at 7.51 Å and none at 8.00 Å", "energy_meV_per_magnetic_atom": 1.3}, {"order": "spins opposed in half of the Pa–Pa pairs at 7.51 Å and all at 8.00 Å", "energy_meV_per_magnetic_atom": 1.4}, {"order": "spins opposed in all of the Pa–Pa pairs at 7.51 Å and none at 8.00 Å", "energy_meV_per_magnetic_atom": 1.5}]}, "structure": {"cell": {"a": 7.56, "b": 12.969, "c": 8.001, "beta": 108.5}, "sites": [["K", "4g", 0, 0.1702, 0], ["La", "4h", 0, 0.3344, 0.5], ["Pa", "2c", 0, 0, 0.5], ["Se", "4i", 0.2456, 0, 0.2909], ["Se", "8j", 0.2296, 0.1608, 0.7089]], "relaxed_in": "r²SCAN+rVV10", "starting_structure": "a calculated one from the Alexandria database"}, "ground_state": {"method": "r²SCAN+rVV10", "program": "dft", "energy_above_hull_meV_per_atom": 45}, "notes_on_the_results": {"notes": ["By their coarse meshes of k-points, the list's energies can be several meV off.", "The magnetic order is undecided, since the lowest states are too close to rank with confidence. One of them has opposed spins and no net moment, and the values are for another. The spins lie 7.5 Å or more apart and hardly couple, so they would be paramagnetic at all but the lowest temperatures.", "This is the lowest state found from seven collinear starts. The list's distances and energies, per Pa, are from rougher runs with fewer k-points, on the structure relaxed from parallel spins. With the full k-points, and relaxed only where that promised a gain, the best other state lies within 0.1 meV per Pa of it. The list leaves out further states, from +1.5 up."]}}